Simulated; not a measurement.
{"property": "how strain changes a point defect's energies", "host": "fcc Al", "formula": "Al", "defect": "Ag on a site of Al", "symbol": "Ag_Al", "method": "Plane-wave PAW DFT, in a supercell of 108 sites with 8×8×8 k-points, Methfessel–Paxton smearing of 0.2 eV and the defect's own symmetry, at 0 K and without vibrations, dispersion or spin–orbit coupling. It started on that site and was rattled and relaxed, and no other site was searched. PBEsol relaxed the atoms to 0.005 eV/Å without strain, and to 0.01 at each strain of the series. r²SCAN and RPBE each moved the atoms again, without strain. Each method has its own lattice and elastic constants, and its cutoff's middle is 390 eV in PBEsol, 450 eV in r²SCAN and 390 eV in RPBE. Each relaxed cell was searched for lower electronic states of that symmetry. A strained one starts from the unstrained structure and magnetic order, so another form may come lower under strain. Dipoles come from the stress less the perfect supercell's, averaged over the defect's own symmetry.", "known_error": "On about 4×4×4 k-points the main method (PBEsol, or RPBE in Fe, Co and Ni) missed 63 measured volumes of solutes and vacancies in elemental metals by just over 25% of their mean size on average, with every clear sign right, which narrowly fails a mark that was set beforehand. It was worst in iron and for both vacancies that were checked, whose contractions came out about twice the measured ones. No compound was checked. The series' departures from straight lines depend on the k-mesh, and are unsure.", "definitions": "Strain and stress are positive in tension. The conventional cell's a lies along x and its b in the plane of x and y, and tensors are listed as xx, yy, zz, yz, xz and xy. The elastic dipole is minus the formation energy's slope in the strain, with the atoms' chemical potentials fixed. The relaxation volume is that energy's slope in the pressure, where 1 Å³ is 6.24 meV/GPa. It's the crystal's change of volume at a fixed number of sites. An atom's listed neighbours are only its nearest, and may leave out bonds that are over about a tenth longer. Under biaxial strain the crystal is a film on the named plane with a free face, and under uniaxial stress a bar along the named direction with free sides, both by linear elasticity.", "notes": [], "host_crystal": {"space_group": "Fm-3m", "a_b_c_Å": {"PBEsol": [4.015, 4.015, 4.015], "r²SCAN": [3.994, 3.994, 3.994], "RPBE": [4.065, 4.065, 4.065]}, "volume_per_atom_Å3": {"PBEsol": 16.18, "r²SCAN": 15.93, "RPBE": 16.8}, "bulk_modulus_GPa": {"PBEsol": 82, "r²SCAN": 92, "RPBE": 76}, "elastic_constants_in_PBEsol_GPa": {"C11": 118, "C12": 64, "C44": 36}}, "structure_in_PBEsol": {"point_group_within_0.04_Å": "m-3m", "in_words": "One Ag has 12 Al at 2.85 Å, and lies on a site of Al, which in the perfect crystal has 12 neighbours at a mean 2.84 Å.", "nearest_atoms_Å": ["Ag 0.00 0.00 0.00", "Al 2.01 2.01 0.00", "Al 2.01 0.00 2.01", "Al 2.01 0.00 -2.01", "Al -2.01 2.01 0.00", "Al -2.01 -2.01 0.00", "Al 0.00 -2.01 -2.01", "Al -2.01 0.00 2.01", "Al 0.00 2.01 2.01", "Al 0.00 -2.01 2.01", "Al 2.01 -2.01 0.00", "Al -2.01 0.00 -2.01", "Al 0.00 2.01 -2.01"]}, "Bader_charges_and_volumes_in_PBEsol": "Ag -1.17 e and 22.0 Å³", "elastic_dipole_eV": {"PBEsol": [0.1, 0.1, 0.1, 0.0, 0.0, 0.0], "r²SCAN": [1.0, 1.0, 1.0, 0.0, 0.0, 0.0], "RPBE": [0.7, 0.7, 0.7, 0.0, 0.0, 0.0]}, "relaxation_volume_Å3": {"PBEsol": 0.2, "r²SCAN": 1.7, "RPBE": 1.6}, "slopes_of_the_formation_energy": {"meV_per_%_of_biaxial_strain": {"(1 1 1)": {"PBEsol": -1, "r²SCAN": -12, "RPBE": -8}}, "meV_per_%_of_strain_under_uniaxial_stress": {"[1 0 0]": {"PBEsol": 0, "r²SCAN": -3, "RPBE": -2}}}, "agreement_of_the_methods": "Each of the defect's volumes and slopes has 3 methods. Of the 2 that aren't close to zero, they agree on every sign, and their range is a median 91% of the largest size.", "series_in_PBEsol": {"hydrostatic_pressure": {"volume_change_%": [-1.5, 0.0, 1.5], "pressure_GPa": [1.28, 0.0, -1.19], "defect": {"change_in_formation_energy_meV": [2, 0, -1], "mean_distance_from_Ag_to_its_12_nearest_Al_Å": [2.832, 2.846, 2.86]}}, "biaxial_strain_on_(1 1 1)": {"strain_%": [-2.0, -1.0, 0.0, 1.0, 2.0], "stress_GPa": [-3.16, -1.48, 0.0, 1.28, 2.36], "volume_change_per_unit_strain": 1.12, "defect": {"change_in_formation_energy_meV": [16, 5, 0, 4, 6], "mean_distance_from_Ag_to_its_12_nearest_Al_Å": [2.826, 2.836, 2.846, 2.857, 2.868]}}, "uniaxial_stress_along_[1 0 0]": {"strain_%": [-1.0, 0.0, 1.0], "stress_GPa": [-0.74, 0.0, 0.73], "volume_change_per_unit_strain": 0.3, "defect": {"change_in_formation_energy_meV": [6, 0, 5], "mean_distance_from_Ag_to_its_12_nearest_Al_Å": [2.843, 2.846, 2.849]}}}, "run_times": ["PBEsol relaxation, in the DFT code (108 atoms): 11 s on 16 vCPUs (AMD EPYC).", "PBEsol relaxation and search for lower states of the perfect supercell, in the DFT code (108 atoms): 41 s on 16 vCPUs (AMD EPYC).", "PBEsol relaxation and search for lower states, in the DFT code (108 atoms): 171 s on 16 vCPUs (Intel Xeon).", "PBEsol relaxations and searches for lower states under strain of the perfect supercell, in the DFT code, 3 runs (108 atoms): 75 to 304 s each on 16 vCPUs (AMD EPYC).", "PBEsol relaxations and searches for lower states under strain, in the DFT code, 3 runs (108 atoms): 187 to 842 s each on 16 vCPUs (AMD EPYC, Intel Xeon).", "r²SCAN relaxation and search for lower states of the perfect supercell, in the DFT code (108 atoms): 57 s on 16 vCPUs (AMD EPYC).", "r²SCAN relaxation and search for lower states, in the DFT code (108 atoms): 572 s on 16 vCPUs (Intel Xeon).", "RPBE relaxation and search for lower states of the perfect supercell, in the DFT code (108 atoms): 39 s on 16 vCPUs (AMD EPYC).", "RPBE relaxation and search for lower states, in the DFT code (108 atoms): 84 s on 16 vCPUs (AMD EPYC)."]}